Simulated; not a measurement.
{"formula": "K2RhCl2F4", "space_group": "I4/mmm", "property": "refractive index and optical absorption", "method": {"name": "r²SCAN by independent particles, moved to HSE06's gap, without excitons, local fields, phonons or spin–orbit coupling", "program": "dft", "known_error": "We have no test on magnets, and in our tests on 54 other crystals with direct gaps over 1.2 eV, it missed the refractive index measured below the gap by 3% on average."}, "notes": ["The onsets share the error of HSE06's gap. In our one test on a magnet of a 4d or 5d metal HSE06's gap was about 2 eV wider than the measured one, and in 44 magnetic insulators of 3d metals it missed by 0.7 eV on average.", "Coordinates of k are in the reciprocal axes of the conventional cell.", "The remaining notes are on the crystal's structure and ground state.", "r²SCAN can choose the wrong magnetic order, or give one to a crystal that really has none."], "caution": "Some of these results are doubtful; see the notes after them.", "structure": {"cell": {"a": 6.403, "c": 8.502}, "sites": [["K", "4d", 0, 0.5, 0.25], ["Rh", "2a", 0, 0, 0], ["Cl", "4e", 0, 0, 0.2736], ["F", "8h", 0.2108, 0.2108, 0]], "relaxed_in": "r²SCAN", "starting_structure": "a calculated one from the Alexandria database"}, "values": {"refractive_index_at_long_wavelengths": 1.71, "electronic_permittivity": 2.92, "refractive_index_at_589_nm": 1.77, "refractive_index_at_589_nm_by_polarisation": {"across c": 1.7, "along c": 1.89}, "birefringence_at_long_wavelengths": 0.169, "birefringence_at_589_nm": 0.192, "abbe_number": null, "onset_of_direct_absorption_at_1_per_μm_eV": 2.32, "onset_above_band_gap_eV": 0.33, "onset_of_direct_absorption_at_10_per_μm_eV": 5.11, "direct_absorption_at_589_nm_per_μm": 0.44, "efficiency_of_an_ideal_solar_cell_0.5_μm_thick_by_direct_absorption_percent": 6.1}, "ground_state": {"method": "r²SCAN", "program": "dft", "energy_above_hull_meV_per_atom": 28, "magnetic_order": "ferromagnetic", "kind_of_order_is_decided_in_this_method": false}, "notes_on_the_results": {"notes": ["Every transition is moved up by 1.57 eV, which makes the least direct gap 1.98 eV, as in HSE06. That is also its band gap.", "The transition across r²SCAN's least direct gap, at the zone-boundary point k = (0, 0, 1), is forbidden or nearly so: its Kane energy 2|p|²/m is under 0.01 eV. No transition at that point up to 3.0 eV higher has a mean Kane energy of 1 eV.", "Direct absorption that is under 1 per μm, but can still matter in a thick piece, begins at the least direct gap of 1.98 eV.", "Some polarisation reaches 1 per μm at 2.29 eV, but from 2.40 to 3.58 eV none does, and only at 4.73 eV do they all. By axis, it is first reached at 2.29 eV across c and 4.73 eV along c. In between, the strongest absorption falls back to 0.00 per μm, at 2.78 eV.", "Up to 9 eV, the mean ε₂, smoothed by 0.1 eV, has peaks of 4.9 at 5.3 eV, 4.2 at 5.9 eV, 3.2 at 7.9 eV and 4.4 at 8.7 eV.", "Light of 589 nm lies above the direct gap, so the index there is the real part of a complex one, which we haven't tested and which can change fast with the wavelength. The mean index doesn't rise from 656 nm to 486, where it is 1.75 and 1.74, so it has no Abbe number.", "Sunlight (AM1.5G) offers 15.0 mA/cm² above the band gap of 1.98 eV, of which a film 500 nm thick on a mirror, with no reflection at its front, absorbs 4.0. With only the radiative loss of a perfect absorber with that gap, a film's efficiency would be 6.1%. That is as uncertain as the absorption near the edge.", "The shift exceeds the gap that it corrects, so the strength of the absorption near the edge is uncertain. Where that absorption is strong, the index is uncertain too, even at long wavelengths. In a magnet one shift for all transitions is crude, and those within an ion's own shell, which colour many such crystals, are missing.", "A weaker band lies below the main absorption, and the onset at 1 per μm may be either's.", "The remaining notes are on the crystal's structure and ground state.", "The magnetic order is undecided, since the lowest states are too close to rank with confidence.", "The gap depends on the order: in r²SCAN and on the same k-points, another state, with opposed spins and no net moment, has a gap that is 0.08 eV wider.", "Without a U, the gap in r²SCAN of a compound with moments on an open d shell can be several times too narrow.", "The ground state leaves out spin–orbit coupling, which is strong on Rh, and can change or remove the moments, and with them the order and any gap."]}, "run_times": {"this_property": ["HSE06 single point with band energies (9 atoms, 75 k-points, bands at 4 k-points, spin-polarised): 21 s on 16 vCPUs (Intel Xeon).", "r²SCAN single point with independent-particle optics (9 atoms, 192 k-points, 48-point k-mesh for the optics, 79 bands, k·p interpolation between the k-points, spin-polarised): 68 s on 4 vCPUs (Intel Xeon).", "r²SCAN single point with independent-particle optics (9 atoms, 192 k-points, 1 k-point for the optics, 17 empty bands, spin-polarised): 45 s on 4 vCPUs (Intel Xeon).", "Together these used 13 vCPU-minutes."]}}